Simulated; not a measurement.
{"formula": "Ca3Ni2Sn2", "space_group": "Pbcm", "property": "Bader charges", "method": {"name": "r²SCAN, with Bader's analysis of the density", "program": "our DFT code", "known_error": "In our tests on over 100 crystals, our DFT code's and VASP's mean charges of an element differed by 0.01 e in the median, and by about 0.3 e at most, in perchlorates, where our DFT code's match a calculation with all the electrons."}, "notes": ["Sites are numbered by element in the order of the structure's list, and are given only where an element's atoms differ by 0.05 e or more.", "A Bader charge is not an oxidation state: in a salt it's usually smaller, and in an alloy it also counts how the atoms share the space.", "Our own script averages the atoms' charges, and gives any maximum of the density on a bond between two like atoms of a non-metal or metalloid to those atoms.", "Electrons between the atoms, as in an electride, count as an atom's unless the density has a maximum there.", "The values leave out spin–orbit coupling."], "structure": {"cell": {"a": 5.781, "b": 8.444, "c": 13.343}, "sites": [["Ca", "4d", 0.1545, 0.2454, 0.25], ["Ca", "8e", 0.3508, 0.6064, 0.5995], ["Ni", "8e", 0.1117, 0.5272, 0.0829], ["Sn", "4c", 0.1341, 0.25, 0], ["Sn", "4d", 0.3282, 0.5922, 0.25]], "relaxed_in": "r²SCAN", "starting_structure": "a calculated one from the Alexandria database"}, "values": {"mean_charges_e": {"Ca": 1.33, "Ni": -0.8, "Sn": -1.2}, "charges_of_unlike_sites_e": {"Sn1": -0.83, "Sn2": -1.56}, "mean_basin_volumes_Å3": {"Ca": 15.2, "Ni": 21.6, "Sn": 37.0}}, "ground_state": {"method": "r²SCAN", "program": "our DFT code", "energy_above_hull_meV_per_atom": 11, "magnetic_order": "none"}, "run_times": {"this_property": ["Our DFT code, r²SCAN single point with Bader charges (28 atoms, 140 k-points): 67 s on 16 vCPUs (Intel Xeon)."]}}